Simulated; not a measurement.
{"formula": "ScZr3Rh4", "space_group": "Pmmm", "property": "optical response and colour of a metal", "method": {"name": "r²SCAN", "program": "dft", "known_error": "In our tests on 21 metals, its reflectance near 633 nm missed the measured one by 4 percentage points in the median, but by 19 to 28 in copper, TiN and AuAl₂, and in an earlier test by 38 in VN."}, "notes": ["The spectrum is that of independent particles, without local fields or spin–orbit coupling. The free electrons' damping isn't calculated, but taken as 0.1 eV. The transitions between bands are smeared by 0.1 eV, and their lifetimes, which would smooth peaks and dips, are left out.", "A reflectance is a flat surface's at normal incidence, and the colour is that of its mirror reflection in daylight. They and ε are means over polarisations. The film is free-standing and has that mean ε, and the sunlight is AM1.5G. The sphere is far smaller than the wavelength, and a value for a range is a mean over photon energy. The dip is the lowest clear local minimum from 390 to 750 nm, and its place is only rough.", "The lowest plasmon is taken as the first energy at which ε₁ rises through zero with an ε₂ under 2, or under 5 if that zero is sharp. The strongest peak of energy loss can lie far higher. Over 8 eV ε₁ often grazes zero, so the plasmon can be many eV wide, and another zero could have counted. Its energy hasn't been tested against measurement."], "structure": {"cell": {"a": 3.186, "b": 4.673, "c": 9.359}, "sites": [["Sc", "1a", 0, 0, 0], ["Zr", "1c", 0, 0, 0.5], ["Zr", "2r", 0, 0.5, 0.2468], ["Rh", "1f", 0.5, 0.5, 0], ["Rh", "1h", 0.5, 0.5, 0.5], ["Rh", "2s", 0.5, 0, 0.2494]], "relaxed_in": "r²SCAN", "starting_structure": "a calculated one from the Alexandria database"}, "values": {"unscreened_plasma_energy_of_free_electrons_eV": 5.79, "least_unscreened_plasma_energy_over_polarisations_eV": 5.08, "polarisation_of_plasmon_and_onset": "along b", "lowest_plasmon_eV": 11.36, "interband_onset_eV": null, "reflectance_percent": {"450 nm": 34, "550 nm": 39, "633 nm": 50, "650 nm": 52}, "permittivity_at_633_nm": {"ε1": -2.7, "ε2": 11}, "dip_in_reflectance": {"wavelength_nm": 480, "reflectance_percent": 33}, "interband_ε2": {"0.5 eV": 47, "0.75 eV": 31, "1 eV": 22, "1.25 eV": 18, "1.5 eV": 14, "2 eV": 10, "3 eV": 10, "5 eV": 13}, "plasmonic_quality_−ε1/ε2_at_633_nm": 0.25, "colour_CIELAB": {"L*": 70, "a*": 8, "b*": 8, "C*": 11}, "sunlight_absorbed_by_an_opaque_piece_percent": 41, "daylight_through_a_10_nm_film_percent": 43, "width_of_hyperbolic_range_eV": 0.0, "absorption_of_a_small_sphere_in_water_um2_per_um3": {"400 to 700 nm": 18, "700 to 1350 nm": 6.6}, "mean_interband_ε2_from_800_to_2500_nm": 24}, "ground_state": {"method": "r²SCAN", "program": "dft", "energy_above_hull_meV_per_atom": 56, "magnetic_order": "none"}, "notes_on_the_results": {"notes": ["The free electrons' plasma energy is 5.79 eV (5.1 along a, 6.4 along b and 5.8 along c). The plasmon is given for light polarised along b, where the crystal conducts best. That polarisation's ε₁ first rises through zero at 2.19 eV, but with an ε₂ of 8.5 that is too damped to count as a plasmon. The lowest zero that is sharp, or has little loss, is the plasmon at 11.36 eV.", "Up to 8 eV, the mean ε₂ of the transitions between bands has a local peak of 22 at 4.1 eV. For light polarised along b, the ε₂ of the transitions between bands is already over 1 at 0.3 eV, the lowest energy that is looked at, so no onset is given. A clear window, in which it stays under 1 just above the plasmon, is looked for only where the plasmon lies under 5 eV.", "At 633 nm, depending on the polarisation, it reflects 52% along a, 48% along b and 48% along c, a contrast of 3 points by the unrounded values.", "Between 0.5 and 5 eV, a small sphere of it in water absorbs with its most prominent peak at 2.20 eV, where its cross-section for each volume is 23 μm² per μm³ and ε is −0.14 + 8.4i for the polarisation that absorbs most. By 5 eV that cross-section has risen further, to 41. The sphere's plasmon needs ε₁ near −3.5 and a small ε₂.", "From 4.10 eV to 4.24 eV, ε₁ is negative for one polarisation and positive for another. But to count as hyperbolic it has to be larger in size than ε₂ in both, and no such range is 0.05 eV wide. Within that stretch it comes nearest at 4.15 eV, where ε is −1.8 + 22i along a, 1.9 + 21i along b and 1.7 + 22i along c."]}, "run_times": {"this_property": ["r²SCAN single point with independent-particle optics (8 atoms, 420 k-points, 210-point k-mesh for the optics, 143 bands, k·p interpolation between the k-points): 1.9 min on 4 vCPUs (AMD EPYC)."]}}